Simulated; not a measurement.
{"material": "amorphous Hf₈₀Mg₁₂Sr₈ oxynitride with 6% N", "nominal_atomic_percent": {"Hf": 29.12, "Mg": 4.37, "N": 3.82, "O": 59.79, "Sr": 2.91}, "how_its_cells_were_made": "The learned potential PET-MAD-S 1.6 cooled 6 melts of about 102 atoms (starting temperature 4300 to 4500 K) at 95 to 99 K/ps, with its pressure corrected to DFT's, to 45% of their starting temperature, and then to 300 K in a few ps. VASP, in r²SCAN+rVV10 without spin, then relaxed each glass's atoms and volume at 0 K. Springs kept the hot anions from pairing. So fast a quench leaves more disorder than a real glass has, and the composition may really crystallise or unmix.", "cell": "Number 3 of 6. One cell's values scatter about the glass's.", "atoms_in_the_cell": {"Hf": 30, "Mg": 4, "N": 4, "O": 61, "Sr": 3}, "structure": {"method": "A learned potential's quench, last relaxed in r²SCAN+rVV10 by our DFT code.", "cubic_cell_side_angstrom": 10.821, "positions_angstrom": {"Hf": [[5.78, 10.57, 2.84], [2.2, 5.52, 7.28], [10.24, 6.15, 5.3], [4.11, 3.42, 9.65], [3.69, 8.14, 8.63], [7.57, 2.74, 4.62], [0.08, 0.38, 1.13], [0.88, 3.19, 9.37], [2.58, 0.41, 9.2], [3.55, 8.98, 5.39], [6.41, 5.8, 10.12], [5.95, 0.14, 9.71], [9.76, 5.74, 8.41], [0.09, 3.21, 3.27], [8.12, 9.86, 0.92], [1.21, 0.31, 4.54], [6.89, 2.86, 7.64], [0.35, 8.94, 6.86], [5.22, 7.35, 2.96], [7.54, 8.24, 8.36], [6.21, 10.48, 6.08], [0.49, 8.24, 3.31], [10.77, 5.61, 0.8], [7.97, 8.36, 4.64], [8.65, 2.77, 0.2], [5.42, 4.1, 1.85], [3.11, 1.9, 1.58], [3.23, 9.1, 1.15], [2.81, 5.53, 3.59], [8.06, 5.67, 2.4]], "Mg": [[0.59, 8.38, 10.38], [8.78, 0.18, 3.71], [2.89, 6.1, 0.08], [10.58, 2.85, 6.22]], "N": [[6.4, 1.19, 4.17], [7.96, 6.36, 9.07], [7.74, 9.4, 2.81], [5.43, 9.27, 4.4]], "O": [[6.5, 0.3, 0.82], [4.48, 4.95, 0.17], [0.06, 6.63, 9.77], [7.15, 3.89, 3.04], [3.93, 0.22, 2.02], [2.75, 3.65, 8.21], [1.21, 6.62, 4.29], [1.21, 4.71, 2.5], [9.73, 4.09, 9.77], [8.11, 10.26, 5.45], [8.92, 6.38, 0.85], [8.8, 5.88, 6.58], [10.03, 9.65, 0.19], [5.14, 8.83, 1.61], [2.57, 7.99, 10.41], [4.82, 2.52, 0.68], [2.46, 2.2, 10.46], [3.6, 3.29, 2.9], [10.55, 1.85, 10.56], [0.57, 7.41, 1.47], [5.78, 1.5, 6.85], [9.52, 8.82, 8.04], [8.63, 2.47, 6.71], [9.35, 2.0, 3.95], [0.36, 4.25, 7.59], [1.17, 2.32, 4.91], [4.45, 1.46, 9.05], [6.98, 10.34, 8.04], [4.2, 9.89, 9.9], [4.48, 9.58, 7.1], [3.82, 7.22, 4.42], [10.17, 4.25, 4.8], [5.55, 7.38, 8.99], [0.05, 0.05, 6.19], [4.85, 5.29, 3.38], [9.96, 8.28, 5.21], [8.91, 0.98, 1.38], [1.1, 1.42, 8.32], [1.53, 4.63, 10.66], [1.82, 10.56, 0.18], [3.11, 7.43, 6.81], [1.19, 1.59, 2.41], [6.29, 6.22, 1.44], [1.5, 9.08, 5.14], [2.09, 9.33, 2.75], [3.12, 0.24, 5.01], [3.22, 6.1, 8.88], [10.57, 10.27, 3.12], [9.41, 6.75, 3.49], [3.34, 6.9, 1.93], [1.78, 9.47, 8.31], [3.02, 4.85, 5.58], [6.42, 3.84, 5.92], [6.92, 6.72, 3.95], [9.61, 3.98, 1.77], [7.18, 9.16, 10.16], [5.79, 4.23, 8.75], [7.57, 1.85, 9.45], [7.13, 4.08, 0.43], [0.49, 6.76, 7.04], [6.93, 8.15, 6.43]], "Sr": [[9.37, 0.49, 8.15], [5.6, 6.06, 6.07], [3.91, 2.52, 5.41]]}}, "density": {"method": "The volume that VASP's r²SCAN+rVV10 gave after the learned potential's quench.", "known_error": "It was 4% from the measured density (root mean square) in 45 oxide glasses and dense films.", "g_per_cm3": 8.84}, "thermal_conductivity": {"method": "Calculated by the harmonic theory of Allen and Feldman, in r²SCAN+rVV10 without spin, by our plane-wave PAW DFT code. That relaxed the cell's atoms again at its volume, to 0.003 eV/Å, and found its force constants by perturbation theory, at 500 eV and Γ. They were interpolated to 4×4×4 wavevectors, with the long-ranged forces of the Born charges. A mode's diffusivity sums its couplings to the others by the heat flux, and we gave that sum's delta function a Gaussian's standard deviation of 1.1 meV, which is four spacings of the lower half of the modes. The modes have Bose–Einstein statistics, and the structure is frozen at every temperature. Anharmonicity, the long free paths of sound waves, any electrons' heat and a film's interfaces are left out.", "known_error": "It usually reads low, and it failed its check on films. For about 55 bulk oxide glasses at room temperature, it gave a median 0.8 of the measured value, and 0.65 to 1.1 for eight in ten. About a quarter of those were measured as diffusivities, which we multiplied by our own heat capacities. For 19 oxide and nitride films the median was 0.8 too, but that range was 0.5 to 1.6, and it predicted the changes between one laboratory's films no better than assuming none. In–Zn and In–Ga–Zn oxides read 0.45 to 0.75, and no oxide of Hf or Zr could be checked. Other temperatures are nearly unchecked, and the cold values can be much lower still, as Si₃N₄'s was at 100 K.", "at_300_k_w_per_m_k": 0.841, "along_x_y_and_z_at_300_k_w_per_m_k": [0.831, 0.849, 0.844], "by_temperature_w_per_m_k": {"100 K": 0.426, "150 K": 0.581, "200 K": 0.697, "250 K": 0.781, "300 K": 0.841, "400 K": 0.916, "500 K": 0.956, "600 K": 0.981}}, "dielectric_response": {"method": "Perturbation theory in r²SCAN+rVV10 by our DFT code, on a shifted 2×2×2 mesh, with the ions' part from the harmonic modes at Γ. One soft mode can dominate that part in a cell.", "known_error": "These weren't themselves checked against measurements. In 356 oxide cells both constants were a median 2% above those of a method in VASP, whose static constant erred by about 25% against measured oxides. That one was 1.6 to 1.8 times too high for five of nine films with much La or Zr, and only 0.4 to 0.6 of the four highest measured constants, those of Nb₂O₅, SrTa₂O₆, LaLuO₃ and a bismuth borate.", "electronic_dielectric_constant": 4.4, "static_dielectric_constant": 20.7, "mean_born_charges_e": {"Hf": 4.86, "Mg": 2.21, "N": -3.04, "O": -2.46, "Sr": 2.64}}, "run_times": ["r²SCAN+rVV10 relaxation, perturbation theory with a field and Allen–Feldman sums in our DFT code (102 atoms): 927 s on 16 vCPUs (AMD EPYC)."]}